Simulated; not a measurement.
{"formula": "Bi5Sb7", "space_group": "Cm", "property": "relaxed structure and formation energy", "method": {"name": "r²SCAN+rVV10", "program": "dft", "known_error": "On layered crystals in our tests, it missed measured formation enthalpies by 0.08 eV per atom and volumes by 1.9% on average. Its competing phases and elements may have used any of our builds. Put on one zero, their energies agreed within 0.13 meV per atom in nine of ten, but about one magnetic run in fifty ended in another state."}, "notes": ["A learned potential took the relaxation's first steps, and DFT finished it. No distortion of lower symmetry was looked for, except any that an order of spins or orbitals brings, so the crystal may be unstable against one.", "The values with spin–orbit coupling rest on a further run, with no atom moved. All the others leave it out. In our tests on four compounds of Pb, formation energies lay 0.12 eV per atom below measured enthalpies on average without the coupling, and 0.03 below with it.", "The hull is built from a list of measured and predicted phases of these elements, in the same method. Most of those were relaxed by a learned potential and then loosely by DFT, which in a few left the potential's cell as it was.", "Without spin–orbit coupling, which lowers free atoms of Tl, Pb, Bi and Po, the cohesive energy is too high.", "A label such as Bi1 counts that element's sites, in the structure's order.", "The formation energy is relative to rhombohedral Bi and rhombohedral Sb.", "Our list of phases has no other structure of this formula, so none was compared."], "caution": "Some of these results are doubtful; see the notes after them.", "values": {"formation_energy_eV_per_atom": -0.006, "energy_above_hull_meV_per_atom": null, "cohesive_energy_eV_per_atom": 2.7, "band_gap_eV": 0.0, "states_at_fermi_level_per_eV_per_atom": null, "unenhanced_sommerfeld_coefficient_mJ_per_K2_per_mol_of_atoms": null, "density_g_per_cm3": 8.0, "volume_Å3_per_atom": 32.81, "magnetic_order": "none", "formation_energy_with_spin_orbit_eV_per_atom": 0.02, "band_gap_with_spin_orbit_eV": 0.0, "states_at_fermi_level_with_spin_orbit_per_eV_per_atom": null, "dimensions_of_bonding": 2, "is_polar": true, "nearest_neighbours_Å": {"Sb–Sb": 2.91, "Bi–Sb": 2.99}, "neighbours": {"Bi1, Bi2 and Bi3": "6 Sb (3 at 2.99 to 3.01 and 3 at 3.43 to 3.52 Å) [octahedron, uneven bonds, angles 77 to 96°]", "Sb1 and Sb4": "5 Bi (3 at 2.99 to 3.00 and 2 at 3.43 Å) and 1 Sb at 3.44 to 3.45 Å", "Sb2": "6 Sb (3 at 2.91 to 2.92 and 3 at 3.44 to 3.45 Å) [octahedron, uneven bonds, angles 79 to 96°]", "Sb3 and Sb5": "1 Sb at 2.91 to 2.92 Å and 5 Bi (2 at 3.01 and 3 at 3.46 to 3.52 Å)"}, "lowest_mixture_of_other_formulas": null, "energy_above_that_mixture_meV_per_atom": null}, "structure": {"cell": {"a": 7.64, "b": 13.244, "c": 8.19, "beta": 108.12}, "sites": [["Bi", "2a", 0, 0, 0], ["Bi", "4b", 0, 0.1666, 0.5037], ["Bi", "4b", 0.4983, 0.1676, 1], ["Sb", "2a", 0.2664, 0, 0.7989], ["Sb", "2a", 0.4994, 0, 0.4988], ["Sb", "2a", 0.7595, 0, 0.3039], ["Sb", "4b", 0.2637, 0.334, 0.7976], ["Sb", "4b", 0.2707, 0.1629, 0.3048]], "relaxed_in": "r²SCAN+rVV10", "before_relaxation": {"source": "a guess, made by putting other elements into another crystal's structure, and relaxing or resizing it with learned potentials", "space_group": "Cm", "cell": {"a": 7.649, "b": 13.247, "c": 8.334, "beta": 107.77}, "sites": [["Bi", "2a", 0, 0, 0], ["Bi", "4b", 0.0008, 0.1669, 0.5043], ["Bi", "4b", 0.499, 0.1669, 0.9998], ["Sb", "2a", 0.2687, 0, 0.804], ["Sb", "2a", 0.5004, 0, 0.5022], ["Sb", "2a", 0.7625, 0, 0.3116], ["Sb", "4b", 0.2668, 0.3338, 0.8032], ["Sb", "4b", 0.2738, 0.1625, 0.3118]]}}, "notes_on_the_results": {"notes": ["The strongest bonds, judged by their lengths, form layers, and the shortest contact between those is Bi–Sb at 3.46 Å.", "The relaxed crystal is itself among the listed phases, one built by analogy with a form of Sc₆Bi₅Sb.", "No moments survive from a start with parallel spins.", "It has no gap, as the valence and conduction bands overlap, by at least 0.05 eV.", "With spin–orbit coupling it has no gap, as the valence and conduction bands overlap by at least 0.12 eV. Without it there is none, as they overlap by at least 0.05 eV. The two overlaps come from different k-points, so a change in them needn't all be the coupling's.", "Its bands, in r²SCAN+rVV10, touch or overlap only slightly, and that functional can close a real gap.", "No value is given for the states at the Fermi level or the Sommerfeld coefficient, since the k-mesh may be too coarse for them."]}, "run_times": {"relaxation_and_ground_state": ["The learned potential PET-MAD, first guess at the structure, which DFT may not use (12 atoms): 10 s on 4 vCPUs (Intel Xeon).", "r²SCAN+rVV10 single point, 2 runs (12 atoms): 15 s (40 k-points, light settings) and 31 s (3×3×3 k-mesh, spin-polarised) on 4 vCPUs (AMD EPYC).", "r²SCAN+rVV10 single point (12 atoms, 40 k-points, spin-polarised, light settings): 10 s on 16 vCPUs (AMD EPYC).", "r²SCAN+rVV10 relaxation, 2 runs (12 atoms): 22 s (48 k-points, 9 steps) and 24 s (100 k-points, 6 steps) on 16 vCPUs (AMD EPYC).", "r²SCAN+rVV10 single point with band energies, 3 runs (12 atoms, 4×4×4 k-mesh): from 13 s (bands at 34 k-points) to 25 s (bands at 120 k-points) on 16 vCPUs (AMD EPYC), summing to 60 s.", "r²SCAN+rVV10 single point with density of states (12 atoms, 4×4×4 k-mesh, 8×8×8 k-mesh for the density of states): 42 s on 16 vCPUs (AMD EPYC).", "r²SCAN+rVV10+SOC single point with density of states (12 atoms, 4×4×4 k-mesh, 8×8×8 k-mesh for the density of states): 1.8 min on 16 vCPUs (AMD EPYC).", "r²SCAN+rVV10+SOC single point with band energies (12 atoms, 4×4×4 k-mesh, bands at 11 k-points): 34 s on 16 vCPUs (AMD EPYC).", "Together these used 84 vCPU-minutes."]}}